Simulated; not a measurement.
{"formula": "CsMgRuCl6", "space_group": "P312", "property": "effective masses", "method": {"name": "r²SCAN+rVV10 without spin–orbit coupling or phonons, as the bare bands' conductivity masses, averaged over each edge's carriers at 300 K", "program": "The DFT code and BoltzTraP2 26.3.1"}, "notes": ["A carrier's mass is the harmonic mean over directions.", "The distance to the next band is the least at one k-point, among the states within 0.1 eV of the edge.", "The masses are averaged over magnetic domains.", "The moments are held in their order, which a real crystal may have lost at 300 K. Another order, even of nearly the same energy, can halve or double a heavy mass.", "Values are capped at 50 mₑ. A heavier mass is only rough, and the interpolation's noise can make it far too light.", "The magnetic cell is 4 times as large as the crystal's primitive cell. That folds the bands, so the next band can be the same one, brought from another wavevector.", "The remaining notes are on the crystal's structure and ground state.", "Without a U, the gap in r²SCAN+rVV10 of a compound with moments on an open d shell can be several times too narrow.", "r²SCAN+rVV10 can choose the wrong magnetic order, or give one to a crystal that really has none."], "caution": "Some of these results are doubtful; see the notes after them.", "structure": {"cell": {"a": 6.266, "c": 7.839}, "sites": [["Cs", "1a", 0, 0, 0], ["Mg", "1d", "1/3", "2/3", 0.5], ["Ru", "1f", "2/3", "1/3", 0.5], ["Cl", "6l", 0.3713, 0.0142, 0.3239]], "relaxed_in": "r²SCAN+rVV10", "starting_structure": "a calculated one from the Alexandria database"}, "values": {"electron_mass_mₑ": 30, "electron_masses_by_direction_mₑ": {"in the ab plane": 22, "along c": "over 50"}, "electron_density_of_states_mass_mₑ": 12, "effective_density_of_conduction_states_at_300_K_per_cm3": 9.9e+20, "distance_to_the_next_conduction_band_of_its_spin_eV": 0.0, "hole_mass_mₑ": 26, "hole_masses_by_direction_mₑ": {"in the ab plane": 21, "along c": "over 50"}, "hole_density_of_states_mass_mₑ": 14, "effective_density_of_valence_states_at_300_K_per_cm3": 1.4e+21, "distance_to_the_next_valence_band_of_its_spin_eV": 0.0}, "ground_state": {"method": "r²SCAN+rVV10", "program": "dft", "energy_above_hull_meV_per_atom": 52, "magnetic_order": "antiferromagnetic", "kind_of_order_is_decided_in_this_method": false}, "notes_on_the_results": {"notes": ["Electrons: 21.8 mₑ in the ab plane and 130 along c, with a harmonic mean of 30.1. Their density-of-states mass, with all bands and valleys, is 11.6 mₑ. At the edge's own wavevector, the next band of its spin lies 0.09 eV higher. Among the states within 0.1 eV of the edge, that vertical distance falls to zero.", "Holes: 21.2 mₑ in the ab plane and 51 along c, with a harmonic mean of 26.3. Their density-of-states mass, with all bands and valleys, is 14.4 mₑ. At the edge's own wavevector, the next band of its spin lies 0.03 eV lower. Among the states within 0.1 eV of the edge, that vertical distance falls to zero.", "The gap of these bands, 0.67 eV, is well under HSE06's, 2.17, so their edges may be other states than the real ones, or have other shapes.", "The remaining notes are on the crystal's structure and ground state.", "The magnetic order is undecided, since the lowest states are too close to rank with confidence.", "In its magnetic order, a distortion strains the crystal by up to 0.3% and shifts atoms by up to 0.03 Å, which is averaged out in the structure that is given.", "The ground state leaves out spin–orbit coupling, which is strong on Ru, and can change or remove the moments, and with them the order and any gap."], "on_the_method": {"known_error": "We have no test on magnets or on bands as narrow as its electrons' and holes', whose masses depend strongly on the functional, and whose real carriers often hop as small polarons."}}, "run_times": {"this_property": ["r²SCAN+rVV10 single point with band energies, 5 runs (36 atoms, 48 k-points, spin-polarised): from 98 s (bands at 1 k-point) to 18 min (bands at 320 k-points) on 16 vCPUs (Intel Xeon), summing to 43 min.", "BoltzTraP2, band interpolation and Boltzmann transport (36 atoms, 18 bands, 94 irreducible k-points): 3 s on 4 vCPUs (AMD EPYC).", "Together these used 11 vCPU-hours."]}}